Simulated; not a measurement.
{"formula": "K2PtAs2", "space_group": "Cmcm", "property": "lattice thermal conductivity", "of": {"temperature_K": 300}, "method": {"name": "the phonons' Boltzmann equation with three-phonon, four-phonon and isotope scattering, and wave-like tunnelling between branches, on forces from r²SCAN+rVV10", "program": "The DFT code, phono3py 4.13 and FourPhonon 1.3, with our own scripts for the force constants", "known_error": "In our test of r²SCAN near 300 K on 7 crystals with such strongly damped phonons, it was typically a factor of 1.4 from the measured value, and mostly too low."}, "notes": ["The crystal is taken as perfectly ordered, and any mixing of its elements on one kind of site, as in a solid solution, would usually lower the conductivity, and greatly if their masses differ widely.", "The conductivity is a mean over directions, for the perfect lattice as it is at 0 K, whether or not that survives to this temperature.", "The force constants were fitted to the forces in 128 randomly displaced supercells, with Born charges found by perturbation theory with r²SCAN.", "The strongest bonds set the cubic forces' share, which says little of a loosely held atom.", "The carriers' medians are weighted by the heat that each mode carries, and that of the free path needn't be the product of the other two. These medians follow whichever modes still carry the heat, so more scattering can raise them.", "Branches are counted from the lowest at each wavevector.", "The phonons' mesh has 990 wavevectors, and a listed mode's share of the heat is that of all its equivalent wavevectors together. The modes nearest Γ also stand for the longer waves that the mesh misses, so their shares, and those of the lowest frequencies, depend on the mesh. The four-phonon rates are sampled at random, so the lifetime and share of a mode that is scattered mostly that way can be far off.", "Tunnelling between branches is in the conductivity, and is left out of the shares of the heat and of the medians.", "Wavevectors q are in the reciprocal axes of the conventional cell.", "The values leave out spin–orbit coupling."], "caution": "Some of these results are doubtful; see the notes after them.", "values": {"conductivity_W_per_m_K": 0.66, "conductivity_by_axis_W_per_m_K": {"a": 0.58, "b": 0.63, "c": 0.79}, "isotopically_pure_conductivity_W_per_m_K": 0.66, "conductivity_in_100_nm_grains_W_per_m_K": 0.52, "conductivity_by_axis_within_one_100_nm_grain_W_per_m_K": {"a": 0.49, "b": 0.42, "c": 0.65}, "frequency_below_which_heat_is_carried_in_100_nm_grains_cm-1": {"50%": 32, "90%": 107}, "percent_of_heat_by_the_lowest_three_branches_in_100_nm_grains": 56, "lattice_thermal_diffusivity_mm2_per_s": 0.45, "isochoric_heat_capacity_MJ_per_m3_K": 1.47, "heat_carriers": {"median_free_path_nm": 18, "median_speed_km_per_s": 1.5, "median_lifetime_ps": 11, "percent_of_heat_capacity_that_carries_half_the_heat": 0.49}, "frequency_below_which_heat_is_carried_cm-1": {"50%": 21, "90%": 96}, "percent_of_heat_by_frequency_cm-1": {"0 to 20": 48, "20 to 40": 22, "40 to 60": 12, "60 to 80": 5, "80 to 100": 4, "100 to 120": 3, "120 to 140": 2, "over 140": 4}, "percent_of_heat_by_branch": {"1": 20, "2": 30, "3": 17, "4": 10, "5": 4, "6": 2, "7 to 30": 17}, "modes_that_carry_the_most_heat": [{"branch": 2, "at": "q = (0, 1/5, 0)", "equivalent_wavevectors": 2, "frequency_cm-1": 9, "speed_km_per_s": 1.8, "lifetime_ps": 230, "percent_of_heat": 6.7}, {"branch": 2, "at": "q = (0, 0, 1/11)", "equivalent_wavevectors": 2, "frequency_cm-1": 10, "speed_km_per_s": 1.9, "lifetime_ps": 110, "percent_of_heat": 3.8}, {"branch": 3, "at": "q = (0, 1/5, 0)", "equivalent_wavevectors": 2, "frequency_cm-1": 13, "speed_km_per_s": 2.8, "lifetime_ps": 34, "percent_of_heat": 2.3}, {"branch": 1, "at": "q = (0, 1/5, 0)", "equivalent_wavevectors": 2, "frequency_cm-1": 9, "speed_km_per_s": 1.8, "lifetime_ps": 81, "percent_of_heat": 2.3}, {"branch": 1, "at": "q = (1/9, 0, 1/11)", "equivalent_wavevectors": 4, "frequency_cm-1": 14, "speed_km_per_s": 1.8, "lifetime_ps": 34, "percent_of_heat": 2.0}, {"branch": 3, "at": "q = (0, 1/5, 1/11)", "equivalent_wavevectors": 4, "frequency_cm-1": 22, "speed_km_per_s": 3.0, "lifetime_ps": 13, "percent_of_heat": 1.9}, {"branch": 2, "at": "q = (1/9, 0, 0)", "equivalent_wavevectors": 2, "frequency_cm-1": 10, "speed_km_per_s": 1.9, "lifetime_ps": 45, "percent_of_heat": 1.9}, {"branch": 2, "at": "q = (1/9, 1/5, 1/11)", "equivalent_wavevectors": 8, "frequency_cm-1": 17, "speed_km_per_s": 1.7, "lifetime_ps": 20, "percent_of_heat": 1.9}], "heat_capacity_weighted_anharmonic_linewidth_percent_of_frequency": 7.7, "that_linewidth_without_four_phonon_scattering_percent": 4.8, "cubic_forces_at_classical_thermal_displacements_percent_of_harmonic": 23, "four_phonon_percent_of_heat_carrying_phonons_scattering": 20, "tunnelling_percent_of_conductivity": 17}, "structure": {"cell": {"a": 6.339, "b": 14.304, "c": 6.02}, "sites": [["K", "4c", 0, 0.203, 0.25], ["K", "4c", 0, 0.5806, 0.25], ["Pt", "4a", 0, 0, 0], ["As", "8g", 0.1913, 0.888, 0.25]], "relaxed_in": "r²SCAN+rVV10", "starting_structure": "a calculated one from the Materials Project"}, "ground_state": {"method": "r²SCAN+rVV10", "program": "dft", "energy_above_hull_meV_per_atom": 8, "magnetic_order": "none"}, "notes_on_the_results": {"notes": ["The conductivity would be 33% higher without four-phonon scattering, and 1% lower in the relaxation-time approximation.", "Our own correction for the longest sound waves, which phono3py's mesh samples poorly, gives 12% of the conductivity.", "The grains' walls are taken to scatter every phonon. The conductivity in grains includes 0.11 W/(m K) of tunnelling, which was calculated again with the walls' scattering added to the modes' widths. The values by axis within one grain include tunnelling.", "Tunnelling isn't calculated again for the mean values without four-phonon scattering and with one isotope of each element, but is held at 0.11 W/(m K).", "By the fitted force constants, the lowest optical mode at Γ is 29 cm⁻¹, moving the atoms mostly along a, with 90% of its kinetic energy on Pt and 10% on As; and the lowest mode of the waves that double the cell, at q = (0, 0, 1/2), is 24 cm⁻¹, moving the atoms mostly along a, with 79% of its kinetic energy on Pt and 16% on As. Under 40 cm⁻¹ the fit can be off by tens of cm⁻¹, and can hide a weak instability. A mode can be low because its atoms are heavy, so these shares needn't show which atom is held most loosely.", "At 300 K its phonons are strongly damped. Heat then also shifts their frequencies, which is left out, and can change the value by a third or more.", "A separate calculation of its harmonic spectrum, by frozen waves, found no imaginary mode at its own wavevectors.", "The remaining notes are on the crystal's structure and ground state.", "In r²SCAN+rVV10, a gap as narrow as this crystal's is often half the real one, or less."]}, "run_times": {"this_property": ["Drawing of randomly displaced supercells: 1 s on 4 vCPUs (Intel Xeon).", "r²SCAN+rVV10 single point, 132 runs: from 14 s (30 atoms, 24 k-points) to 67 s (50 atoms, 36 k-points) on 16 vCPUs, summing to 64 min.", "r²SCAN DFPT permittivity and Born charges with their ground state (10 atoms, 144 k-points, further k-points of its own for the field's response): 1.9 min on 16 vCPUs (AMD EPYC).", "phono3py and FourPhonon, phonon Boltzmann transport with three-phonon scattering and randomly sampled four-phonon processes, after a fit of force constants to given forces (10 atoms, 990 three-phonon q-points): 3.6 min on 16 vCPUs (AMD EPYC).", "Together these used 18 vCPU-hours."]}}